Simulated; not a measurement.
{"material": "amorphous HfSiO₄ on monolayer WSe₂", "family": "amorphous insulators on monolayer channels", "design": {"channel": "WSe2", "host": "Hf", "guest": "Si", "share": 0.5, "nitrogen": 0}, "what": "one cell of amorphous HfSiO₄", "formula": "Hf18O72Si18", "method": "Quenched from the melt with the learned potential PET-MAD, which also gave the vibrations, and relaxed with its cell in r²SCAN (our DFT code). The gap with vibrations is from one snapshot, so its difference from the gap at rest is noisy. A gap is at Γ. It passes over one filled level for every 20 anions, and up to as many empty ones that are spread over fewer than ten atoms. The optical permittivity is from r²SCAN in VASP.", "check_against_measurements": {"summary": "This method failed its check, against 20 barriers for holes by photoemission on MoS₂ and WS₂ of one or more layers. A change of insulator was 1.31 eV off (root mean square), where 0.5 was allowed and predicting no change gives 1.28. The values were 1.0 eV off, and the worst, one each of TiO₂ and ZnO, 2.5 eV. Three changes of channel on silica were 0.95 eV off, against 0.57. Six conduction edges by internal photoemission were from 0.4 eV too low to 1.4 eV too high. These figures are from before hydrogen was tethered to the anions in the melt. The channel's gap, which the barrier for electrons subtracts, is unchecked, as are the density, the permittivity and the bonds.", "properties": {}}, "caveats": ["By our own rule, a cell is partly crystallised if its cations' strongest Bragg peak is over half a perfect crystal's. Glassy ones have 0.15 to 0.4 of it, and some lie between.", "The hybrid's gaps of these glasses can miss those of real films by about 2 eV either way. Silica's is 9.9 eV against a measured 8.9 (Afanas'ev and Stesmans, 2000)."], "quench_ps": 13.8, "partly_crystallised": false, "density_g_cm3": 5.346, "optical_permittivity_zz": 2.984, "gap_ev": {"r2scan": 4.595, "hse06": 5.737, "dielectric_dependent_pbe0": 7.352, "dielectric_dependent_pbe0_with_vibrations": 7.455}, "cations": {"Hf": {"anions_around": 5.722, "median_bond_angstrom": 2.074}, "Si": {"anions_around": 4.0, "median_bond_angstrom": 1.624}}, "largest_force_left_ev_angstrom": 0.027, "structure_from_learned_potential": {"lattice_angstrom": [[11.556, 0.0, 0.0], [0.0, 11.556, 0.0], [0.0, 0.0, 11.556]], "sites_fractional": [["O", 0.2681, 0.1449, 0.0399], ["O", 0.9232, 0.7431, 0.0287], ["Hf", 0.9697, 0.0199, 0.8118], ["O", 0.0111, 0.7874, 0.2601], ["O", 0.0038, 0.4538, 0.6683], ["O", 0.3468, 0.5648, 0.9101], ["O", 0.0762, 0.0686, 0.1373], ["O", 0.7297, 0.7014, 0.9199], ["O", 0.4205, 0.2662, 0.5832], ["Si", 0.7708, 0.176, 0.6788], ["O", 0.0254, 0.273, 0.46], ["Si", 0.9436, 0.8254, 0.3756], ["O", 0.4169, 0.5929, 0.688], ["O", 0.9259, 0.685, 0.8058], ["O", 0.4715, 0.0597, 0.4469], ["O", 0.8514, 0.7222, 0.4022], ["O", 0.9274, 0.1612, 0.278], ["O", 0.5234, 0.2839, 0.8795], ["Si", 0.6145, 0.4555, 0.3826], ["O", 0.8283, 0.0579, 0.7127], ["O", 0.3267, 0.1902, 0.7854], ["O", 0.7665, 0.2704, 0.7893], ["Si", 0.5558, 0.569, 0.6924], ["Hf", 0.0216, 0.2941, 0.6394], ["Si", 0.3207, 0.2807, 0.6804], ["Hf", 0.7166, 0.9967, 0.9688], ["O", 0.0229, 0.5139, 0.179], ["O", 0.983, 0.2761, 0.0791], ["Si", 0.1162, 0.9355, 0.553], ["O", 0.7067, 0.5534, 0.4198], ["Si", 0.7532, 0.6526, 0.3291], ["Si", 0.8586, 0.7545, 0.9074], ["Si", 0.1734, 0.0356, 0.0408], ["Hf", 0.7555, 0.4344, 0.1589], ["Hf", 0.6421, 0.3856, 0.8385], ["O", 0.483, 0.482, 0.4282], ["O", 0.6657, 0.8681, 0.0647], ["O", 0.1934, 0.6039, 0.7452], ["O", 0.3064, 0.4069, 0.7413], ["Hf", 0.2854, 0.7571, 0.4474], ["O", 0.1061, 0.0157, 0.9215], ["O", 0.8556, 0.1068, 0.9545], ["Si", 0.5024, 0.907, 0.8234], ["Hf", 0.5583, 0.1997, 0.5036], ["O", 0.5431, 0.6143, 0.0449], ["O", 0.4777, 0.8895, 0.6878], ["O", 0.8521, 0.2506, 0.5873], ["Hf", 0.8895, 0.273, 0.922], ["Hf", 0.8499, 0.2542, 0.399], ["O", 0.5334, 0.1696, 0.27], ["Hf", 0.035, 0.6768, 0.1328], ["O", 0.9936, 0.2017, 0.7876], ["O", 0.0891, 0.5846, 0.9736], ["Hf", 0.5711, 0.8476, 0.2021], ["O", 0.2364, 0.9177, 0.0851], ["O", 0.1463, 0.0527, 0.4771], ["O", 0.6273, 0.9711, 0.8324], ["O", 0.6188, 0.6745, 0.63], ["Si", 0.3153, 0.5436, 0.774], ["Si", 0.5943, 0.675, 0.9297], ["O", 0.4524, 0.265, 0.0949], ["O", 0.2973, 0.3542, 0.3702], ["O", 0.0387, 0.8419, 0.4778], ["O", 0.5805, 0.0991, 0.0384], ["O", 0.6087, 0.451, 0.2428], ["O", 0.0538, 0.9702, 0.6724], ["Si", 0.3565, 0.4842, 0.3676], ["Hf", 0.3099, 0.3005, 0.1907], ["O", 0.6952, 0.2662, 0.1348], ["O", 0.0072, 0.4028, 0.8925], ["O", 0.6407, 0.732, 0.3038], ["O", 0.4486, 0.7816, 0.4465], ["O", 0.4107, 0.7599, 0.1444], ["Si", 0.0247, 0.1878, 0.1855], ["O", 0.7318, 0.1232, 0.4264], ["Hf", 0.3706, 0.5923, 0.0771], ["Hf", 0.5641, 0.8209, 0.5611], ["O", 0.2173, 0.6938, 0.1258], ["Hf", 0.0854, 0.4287, 0.0496], ["O", 0.4132, 0.989, 0.8915], ["Hf", 0.4114, 0.1554, 0.9304], ["O", 0.7988, 0.6, 0.2071], ["O", 0.5862, 0.5653, 0.8359], ["O", 0.2519, 0.4057, 0.066], ["O", 0.8424, 0.3806, 0.2909], ["Si", 0.5751, 0.2017, 0.137], ["O", 0.873, 0.9464, 0.3697], ["O", 0.6554, 0.3312, 0.4362], ["Si", 0.7404, 0.9855, 0.3938], ["O", 0.6898, 0.9153, 0.5038], ["O", 0.6029, 0.4387, 0.6744], ["O", 0.1347, 0.2611, 0.2423], ["O", 0.5118, 0.7778, 0.8833], ["O", 0.2492, 0.8335, 0.3032], ["O", 0.3129, 0.1442, 0.3016], ["O", 0.2324, 0.8595, 0.5714], ["Hf", 0.1847, 0.2087, 0.4242], ["O", 0.1987, 0.263, 0.6017], ["O", 0.3719, 0.4869, 0.2241], ["Hf", 0.0397, 0.5593, 0.8038], ["O", 0.6369, 0.1649, 0.6451], ["O", 0.7697, 0.4055, 0.97], ["O", 0.4357, 0.9603, 0.232], ["Si", 0.2819, 0.8174, 0.1694], ["O", 0.2777, 0.5854, 0.419], ["O", 0.6641, 0.968, 0.2798], ["Si", 0.4357, 0.0719, 0.3123], ["O", 0.8544, 0.8938, 0.8823]]}, "structure_after_r2scan": {"lattice_angstrom": [[11.259, -0.183, 0.417], [-0.183, 11.829, 0.103], [0.417, 0.103, 11.377]], "sites_fractional": [["O", 0.2865, 0.1303, 0.0363], ["O", 0.919, 0.7377, 0.0209], ["Hf", 0.98, 0.0305, 0.8208], ["O", 0.0025, 0.7807, 0.2511], ["O", 0.9941, 0.4589, 0.6577], ["O", 0.3366, 0.5682, 0.9004], ["O", 0.0835, 0.0644, 0.1419], ["O", 0.7135, 0.732, 0.9308], ["O", 0.4218, 0.2839, 0.5893], ["Si", 0.7584, 0.1742, 0.7057], ["O", 0.026, 0.2715, 0.4646], ["Si", 0.9344, 0.8317, 0.3666], ["O", 0.4263, 0.5777, 0.6758], ["O", 0.9123, 0.6809, 0.799], ["O", 0.4686, 0.0809, 0.45], ["O", 0.8305, 0.7356, 0.4065], ["O", 0.9299, 0.1631, 0.28], ["O", 0.5149, 0.3099, 0.8777], ["Si", 0.6213, 0.4471, 0.3808], ["O", 0.8139, 0.0651, 0.7554], ["O", 0.3193, 0.1952, 0.7881], ["O", 0.7583, 0.274, 0.8086], ["Si", 0.5704, 0.5723, 0.6769], ["Hf", 0.0131, 0.3005, 0.6452], ["Si", 0.3099, 0.2871, 0.6855], ["Hf", 0.7183, 0.9886, 0.9611], ["O", 0.9869, 0.4852, 0.1437], ["O", 0.0044, 0.267, 0.0707], ["Si", 0.1069, 0.9386, 0.5444], ["O", 0.7148, 0.5435, 0.4182], ["Si", 0.7513, 0.6513, 0.3306], ["Si", 0.8549, 0.7581, 0.9023], ["Si", 0.1834, 0.0263, 0.0413], ["Hf", 0.7885, 0.4395, 0.1559], ["Hf", 0.6481, 0.4064, 0.8428], ["O", 0.4869, 0.4799, 0.4275], ["O", 0.6545, 0.9012, 0.1007], ["O", 0.1936, 0.606, 0.7276], ["O", 0.2828, 0.4078, 0.747], ["Hf", 0.284, 0.7521, 0.4541], ["O", 0.1177, 0.0128, 0.9214], ["O", 0.8596, 0.1016, 0.9715], ["Si", 0.4982, 0.8976, 0.8133], ["Hf", 0.559, 0.1999, 0.5256], ["O", 0.5306, 0.6067, 0.0347], ["O", 0.4805, 0.8743, 0.6759], ["O", 0.8434, 0.2414, 0.6006], ["Hf", 0.8766, 0.2676, 0.9412], ["Hf", 0.8526, 0.2502, 0.4063], ["O", 0.5725, 0.1431, 0.2438], ["Hf", 0.0049, 0.6595, 0.1312], ["O", 0.9924, 0.2049, 0.7953], ["O", 0.0851, 0.5835, 0.9598], ["Hf", 0.549, 0.8399, 0.2316], ["O", 0.2337, 0.9065, 0.0877], ["O", 0.1511, 0.0519, 0.4654], ["O", 0.6317, 0.9393, 0.8312], ["O", 0.6259, 0.6781, 0.6015], ["Si", 0.3111, 0.543, 0.7651], ["Si", 0.581, 0.6818, 0.9218], ["O", 0.4766, 0.2772, 0.1065], ["O", 0.2938, 0.3612, 0.3774], ["O", 0.0193, 0.856, 0.4723], ["O", 0.5915, 0.1167, 0.0034], ["O", 0.629, 0.4426, 0.2383], ["O", 0.0437, 0.9818, 0.6662], ["Si", 0.3584, 0.4878, 0.3741], ["Hf", 0.3253, 0.3171, 0.1942], ["O", 0.7299, 0.2661, 0.0997], ["O", 0.0053, 0.3989, 0.8786], ["O", 0.6339, 0.7065, 0.2882], ["O", 0.4504, 0.7864, 0.4304], ["O", 0.4005, 0.7552, 0.1504], ["Si", 0.037, 0.1847, 0.1834], ["O", 0.7284, 0.1181, 0.4345], ["Hf", 0.3556, 0.5884, 0.0716], ["Hf", 0.5801, 0.8259, 0.5404], ["O", 0.199, 0.6822, 0.1271], ["Hf", 0.0943, 0.4262, 0.0212], ["O", 0.4156, 0.9945, 0.869], ["Hf", 0.4223, 0.1552, 0.9148], ["O", 0.8273, 0.6068, 0.2127], ["O", 0.5983, 0.5847, 0.82], ["O", 0.2619, 0.417, 0.0673], ["O", 0.8458, 0.3722, 0.2962], ["Si", 0.5985, 0.2044, 0.1151], ["O", 0.865, 0.9489, 0.3472], ["O", 0.6534, 0.3253, 0.4392], ["Si", 0.7435, 0.982, 0.4218], ["O", 0.7254, 0.9239, 0.5517], ["O", 0.6276, 0.4486, 0.6704], ["O", 0.1472, 0.2543, 0.2423], ["O", 0.4863, 0.7737, 0.8854], ["O", 0.2319, 0.8139, 0.3101], ["O", 0.3387, 0.1672, 0.2987], ["O", 0.2159, 0.8575, 0.5688], ["Hf", 0.1893, 0.2098, 0.4248], ["O", 0.193, 0.2605, 0.6057], ["O", 0.376, 0.4947, 0.2278], ["Hf", 0.0304, 0.5607, 0.7915], ["O", 0.6221, 0.1583, 0.6743], ["O", 0.7775, 0.4313, 0.9669], ["O", 0.4279, 0.9635, 0.2501], ["Si", 0.264, 0.8022, 0.1713], ["O", 0.2788, 0.5835, 0.4323], ["O", 0.6295, 0.9217, 0.3653], ["Si", 0.4504, 0.0818, 0.3095], ["O", 0.8676, 0.8944, 0.8837]]}, "run_times": ["r²SCAN and HSE06 on the channel in our DFT code, 2 runs (3 to 12 atoms): 24 to 45 s each on 16 vCPUs (AMD EPYC, Intel Xeon).", "melt, quench and vibrations of the glass with PET-MAD, 6 runs (108 atoms): 848 to 2,033 s each on 4 vCPUs (AMD EPYC, Intel Xeon).", "r²SCAN relaxation of the glass in our DFT code, 6 runs (108 atoms): 125 to 521 s each on 16 vCPUs (AMD EPYC, Intel Xeon).", "levels of the glass in our DFT code, once with HSE06 and twice with dielectric-dependent PBE0, 6 runs (108 atoms): 339 to 556 s each on 16 vCPUs (AMD EPYC).", "melt and quench of the film with PET-MAD, 16 runs (138 atoms): 853 to 2,186 s each on 4 vCPUs (AMD EPYC, Intel Xeon).", "relaxation of the sheet on the film with PET-MAD and D3, 16 runs (174 atoms): 344 to 822 s each on 4 vCPUs (AMD EPYC).", "r²SCAN+rVV10 relaxation of the stack in our DFT code, 16 runs (174 atoms): 112 to 174 s each on 16 vCPUs (AMD EPYC)."]}